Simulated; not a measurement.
{"formula": "Sr12Pd5In", "space_group": "Immm", "property": "orbital make-up of the electronic states", "method": {"name": "r²SCAN, with Löwdin's projections of the states", "program": "our DFT code", "known_error": "In our tests on 61 crystals, our DFT code and VASP agreed within 0.05 eV on a centre and 1 point on a share nine times in ten, but another choice of orbitals often changes a share by 10 to 60% of itself, and typically moves a centre by 0.1 eV, or by 0.3 for an early metal's d and 0.7 for a metal's p."}, "notes": ["Our DFT code projects the states on free atoms' orbitals, made orthogonal by Löwdin's method, and our own script averages over energy, so counts and shares are approximate.", "The remaining notes are on the crystal's structure and ground state.", "r²SCAN can give a metal moments that are too large, or that the real one lacks, and can choose the wrong order."], "caution": "Some of these results are doubtful; see the notes after them.", "structure": {"cell": {"a": 10.151, "b": 10.814, "c": 11.466}, "sites": [["Sr", "8l", 0, 0.1832, 0.231], ["Sr", "8m", 0.3198, 0, 0.3398], ["Sr", "8n", 0.2871, 0.1729, 0], ["Pd", "2a", 0, 0, 0], ["Pd", "4g", 0, 0.3193, 0], ["Pd", "4j", 0.5, 0, 0.1222], ["In", "2c", 0.5, 0.5, 0]], "relaxed_in": "r²SCAN", "starting_structure": "a calculated one from the Alexandria database"}, "values": {"filled_shells": null, "shares_at_the_fermi_level_percent": null}, "ground_state": {"method": "r²SCAN", "program": "our DFT code", "energy_above_hull_meV_per_atom": 57, "magnetic_order": "ferromagnetic"}, "notes_on_the_results": {"notes": ["A run for this analysis departs from the ground state's: a moment differs by 0.19 μB. So one of the two isn't converged, or they are in different states. For that reason its figures, which follow, don't count as the crystal's values. Filled states per atom, of the shells that this analysis covers, with their centre, and in brackets their mean energies around the 10% and the 90% mark: Pd 4d, 9.7 electrons at −2.70 eV (−3.16 to −2.15); In 5s, 1.7 electrons at −4.99 eV (−5.37 to −2.51); In 5p, 3.5 electrons at −0.94 eV (−2.00 to −0.23). Energies are from the Fermi level, and states are counted down to −12 eV, or −17 for In 5s and In 5p. A shell may have gaps between its marks, and a little weight in a distant band can pull either one far out.", "A run for this analysis departs from the ground state's: a moment differs by 0.19 μB. So one of the two isn't converged, or they are in different states. For that reason its figures, which follow, don't count as the crystal's values. States at the Fermi level, per eV and per atom of each element: Sr 4d 0.709, Pd 4d 0.114, In 5s 0.009 and In 5p 1.001. So the states there are 64% Sr 4d, 4% Pd 4d, 8% In 5p and 24% in other orbitals. The d shell of Sr is wide enough to take in part of its neighbours' states, so its share can be too high. All the states, of both spins, per eV and atom: 0.736 at the Fermi level. Below it they average 0.542 over 0.3 eV and 0.543 over 1.5 eV, and above it 0.738 and 0.847. Within 1.5 eV of the Fermi level, and averaged over about 0.1 eV, that density is highest (1.19) at +1.45 eV. It is lowest (0.45) at −0.25 eV."]}, "run_times": {"this_property": ["Our DFT code, r²SCAN single point with density of states, 6 runs (18 atoms, 9×9×9 k-mesh for the density of states, spin-polarised): from 5.1 min (5×5×5 k-mesh) to 13 min (8×8×8 k-mesh) on 16 vCPUs, summing to 46 min.", "Our DFT code, r²SCAN single point with density of states, 2 runs (18 atoms, 8×8×8 k-mesh, 9×9×9 k-mesh for the density of states, spin-polarised): 11 to 23 min each on 32 vCPUs.", "Together these used 30 vCPU-hours.", "Of these, the runs added for the analysis of the shells (methods run: r²SCAN) used 18 vCPU-hours.", "Of these, the runs added for the analysis of the Fermi level (methods run: r²SCAN) used 12 vCPU-hours.", "A calculation may also rest on runs that weren't added for it."]}}